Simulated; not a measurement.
{"formula": "Li2IrO3", "space_group": "C2/m", "property": "a first look at the phonon spectrum and its stability", "method": {"name": "harmonic phonons in a learned potential, starting from the crystal as relaxed in r²SCAN", "program": "the learned potential PET-OMat", "settings": {"potential": "PET-OMat"}, "run_in": "PET-OMat", "by_quantity": ["standard entropy: PET-OMat, harmonic, on a structure that the potential relaxed and DFT didn't, at 298 K", "heat capacity: PET-OMat, harmonic, at constant volume, on a structure that the potential relaxed and DFT didn't, at 298 K", "highest phonon at Γ without LO–TO splitting: PET-OMat, harmonic, on a structure that the potential relaxed and DFT didn't"], "in_general": "The potential, and not DFT, relaxes the crystal. Force constants come from moving each atom in a supercell. A potential has no electric fields or spins, so the LO–TO splitting is missing. In PET-MAD, 14 of 217 non-magnetic crystals known at room temperature have imaginary modes, and nine in ten of the stable ones' entropies lie within 8% of measured ones (CRC Handbook; Robie and Hemingway, 1995). The potential gives the forces, and no DFT is run. Our own scripts relax the crystal, and find the force constants and frequencies at the calculated wavevectors. phonopy interpolates, and the scripts sum over its modes."}, "notes": ["Dispersion: every mode's frequency in cm⁻¹ along three lines from Γ, in the reciprocal axes of the conventional cell, up to the wave that doubles the primitive cell. A point with * is interpolated."], "values": {"has_no_imaginary_phonon_by_a_learned_potential": true, "lowest_optical_phonon_at_Γ_(negative_if_imaginary)_by_a_learned_potential_in_cm⁻¹": 102, "highest_phonon_at_Γ_without_the_LO_shift_by_a_learned_potential_in_cm⁻¹": 572, "lowest_phonon_among_the_waves_that_double_the_cell_(negative_if_imaginary)_by_a_learned_potential_in_cm⁻¹": 53, "most_imaginary_phonon_(negative_or_0_if_there_is_none)_by_a_learned_potential_in_cm⁻¹": 0, "top_of_the_phonon_spectrum_by_a_learned_potential_in_cm⁻¹": 592, "mean_phonon_frequency_by_a_learned_potential_in_cm⁻¹": 320, "ratio_of_the_lowest_phonon_gap's_upper_edge_to_its_lower_(1_if_there_is_no_gap)_by_a_learned_potential": 1.14, "zero-point_energy_by_a_learned_potential_in_meV_per_atom": 59.4, "vibrational_entropy_at_298_K_by_a_learned_potential_in_J/(K·mol_of_atoms)": 20.7, "harmonic_heat_capacity_at_298_K_by_a_learned_potential_in_J/(K·mol_of_atoms)": 20.1}, "structure": {"cell": {"a": 5.051, "b": 8.872, "c": 5.097, "beta": 108.97}, "sites": [["Li", "2a", 0, 0, 0], ["Li", "2d", 0, 0.5, 0.5], ["Li", "4g", 0, 0.3426, 0], ["Ir", "4h", 0, 0.17, 0.5], ["O", "4i", 0.2334, 0, 0.7318], ["O", "8j", 0.25, 0.1702, 0.2613]], "relaxed_in": "r²SCAN", "starting_structure": "a calculated one from the Open Quantum Materials Database"}, "notes_on_the_results": {"notes": ["Harmonic phonons in the learned potential PET-OMat, which learned PBE, from moving each atom in a supercell at least 10 Å across. The potential itself relaxed the crystal, to 9.45 Å³ per atom, and every value here is for that structure, which DFT didn't relax. The potential has no electric fields, so a polar insulator's LO–TO splitting is missing, and the top of its spectrum may be too low. PET-OMat takes no spins as input, and learned mostly from parallel ones.", "Stability: no mode is imaginary at the wavevectors that were calculated, and the interpolation finds none between them, though it can miss a weak instability to a uniform strain.", "At Γ the optical modes are at 102, 129, 143, 149, 183, 184, 213, 247, 258, 258, 269, 272, 292, 304, 316, 319, 329, 336, 345, 354, 364, 445, 467, 468, 473, 475, 482, 485, 507, 509, 526, 533 and 572 cm⁻¹. The whole spectrum's top is 592 cm⁻¹.", "On the zone's boundary, where a wave doubles the cell, the lowest mode at each point is 53 cm⁻¹ at q = (0, 0, 1/2), 67 cm⁻¹ at q = (1, 0, 0) ≡ (0, 1, 0), 73 cm⁻¹ at q = (1/2, 1/2, 0), 76 cm⁻¹ at q = (1, 0, 1/2) ≡ (0, 1, 1/2) and 78 cm⁻¹ at q = (1/2, 1/2, 1/2). The softest has 81% of its kinetic energy on Ir and 18% on O, and moves the atoms mostly along a. Here q is in the reciprocal axes of the conventional cell. After ≡ comes the shortest equivalent wavevector.", "Branches, with each element's share of their kinetic energy: 24 from 0 to 374 cm⁻¹ (47% Li, 31% O, 22% Ir); 12 from 426 to 592 cm⁻¹ (88% O). The gap between them is 52 cm⁻¹ wide, and the frequency of its upper edge is 1.14 times that of its lower edge.", "The mean frequency is 320 cm⁻¹. By element it is 275 for Li, 162 for Ir and 402 for O. At 298 K the root-mean-square displacement along one axis, averaged over all directions, is 0.157 Å for Li, 0.075 Å for Ir and 0.095 Å for O.", "The zero-point energy is 59.4 meV per atom, and the vibrational free energy, with it, is 30 meV per atom at 298 K, −61 at 600 K and −238 at 1000 K. At 298 K the entropy is 20.7 and the heat capacity at constant volume 20.1 J/(K·mol of atoms), which is 80% of 3R. These leave out anharmonicity, thermal expansion and any part of the electrons or spins.", "Along (ζ, 0, 0), ζ = 0: 0 (×3), 102, 129, 143, 149, 183, 184, 213, 247, 258, 258, 269, 272, 292, 304, 316, 319, 329, 336, 345, 354, 364, 445, 467, 468, 473, 475, 482, 485, 507, 509, 526, 533, 572; ζ = 1/2*: 66, 69, 91, 107, 118, 122, 160, 166, 201, 210, 250, 259, 264, 270, 280, 292, 298, 307, 317, 318, 339, 342, 356, 359, 431, 456, 464, 468, 485, 496, 501, 512, 512, 532, 548, 565; ζ = 1: 67, 84, 87, 98, 109, 114, 140, 157, 177, 204, 243, 251, 261, 263, 271, 285, 297, 309, 310, 334, 334, 358, 362, 366, 440, 469, 470, 471, 474, 485, 495, 522, 524, 531, 546, 572.", "Along (0, ζ, 0), ζ = 0: as above; ζ = 1/2*: 34, 45, 74, 106, 117, 131, 135, 178, 195, 209, 242, 247, 257, 264, 274, 294, 300, 302, 310, 337, 338, 348, 357, 365, 447, 462, 465, 478, 479, 489, 489, 512, 523, 527, 529, 573; ζ = 1: 67, 84, 87, 98, 109, 114, 140, 157, 177, 204, 243, 251, 261, 263, 271, 285, 297, 309, 310, 334, 334, 358, 362, 366, 440, 469, 470, 471, 474, 485, 495, 522, 524, 531, 546, 572.", "Along (0, 0, ζ), ζ = 0: as above; ζ = 1/4*: 37 (×2), 74, 92, 132, 150, 158, 179, 202, 207, 251, 256, 259, 267, 279, 287, 304, 312, 317, 327, 340, 346, 350, 367, 451, 453, 464, 474, 476, 482, 488, 505, 508, 524, 539, 582; ζ = 1/2: 53, 55, 85, 104, 134, 153, 166, 177, 198, 238, 241, 257, 258, 264, 273, 287, 305, 311, 313, 325, 335, 339, 355, 374, 442, 453, 461, 475, 478, 483, 497, 499, 508, 521, 544, 592."]}, "run_times": {"this_calculation": ["The learned potential PET-OMat, relaxation, and finite-displacement phonons in a supercell (192 atoms, 72 displacements): 38 s on 4 vCPUs (AMD EPYC).", "phonopy, phonon spectrum and thermal properties from given force constants (12 atoms): 2 s on 4 vCPUs (AMD EPYC).", "phonopy, phonon dispersion from given force constants (12 atoms): 2 s on 4 vCPUs (AMD EPYC).", "Together these used 2.8 vCPU-minutes."]}}